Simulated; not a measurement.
{"formula": "TiPt2Cu", "space_group": "Pmmn", "property": "electric field gradients and quadrupole couplings", "method": {"name": "r²SCAN", "program": "dft", "known_error": "These runs use's own PAW data, which differ from the ground state's."}, "notes": ["The gradients are for atoms at rest. Vzz is the tensor's principal value of largest size. A coupling is the size of eQVzz/h, for the isotope's tabulated quadrupole moment Q (Stone, IAEA, INDC(NDS)-0833, 2021).", "Spin–orbit coupling is left out, which can move the gradients at and beside Pt. In our tests it moved some heavy elements' by next to nothing, and Bi's in Bi₂Se₃ by over half.", "We haven't compared a gradient at Pt with measurement, so the known error doesn't cover it."], "caution": "Some of these results are doubtful; see the notes after them.", "structure": {"origin_choice": 2, "cell": {"a": 4.449, "b": 5.486, "c": 4.679}, "sites": [["Ti", "2a", 0.25, 0.25, 0.1653], ["Pt", "4e", 0.25, 0.0007, 0.6853], ["Cu", "2b", 0.25, 0.75, 0.1813]], "relaxed_in": "r²SCAN", "starting_structure": "a calculated one from the Alexandria database"}, "values": {"sites": {"Ti": {"Vzz_1e21_V_per_m2": 1.85, "asymmetry": 0.45, "isotope": "49Ti", "quadrupole_coupling_size_MHz": 11.0, "highest_NQR_line_MHz": 2.32}, "Pt": {"Vzz_1e21_V_per_m2": -10.2, "asymmetry": 0.34, "Vzz_axis": "at 75° to its shortest bond (to Ti)"}, "Cu": {"Vzz_1e21_V_per_m2": 3.17, "asymmetry": 0.06, "isotope": "63Cu", "quadrupole_coupling_size_MHz": 16.9, "highest_NQR_line_MHz": 8.44}}}, "ground_state": {"method": "r²SCAN", "program": "dft", "energy_above_hull_meV_per_atom": 17, "magnetic_order": "none"}, "notes_on_the_results": {"notes": ["By Löwdin's projections in the DFT code, Pt's d orbitals hold 9.00 electrons, and dxy + dx²−y² − (dxz + dyz)/2 − dz² is +0.04, with z along the axis of Vzz. These counts move charge from anions to cations, so they compare only between sites with like neighbours, and to about 0.03 electron. A positive imbalance makes Vzz more positive, but uneven p orbitals, which aren't counted, often outweigh it.", "The gradient at Pt is what is left of large parts that cancel.", "At Ti and Cu, a coarser mesh of k-points may change the gradient by up to a quarter, or by 0.04 × 10²¹ V/m² where it is small.", "The remaining notes are on the crystal's structure and ground state.", "The crystal lies 17 meV per atom above another structure of this formula, one from Alexandria in space group I4/mmm."]}, "run_times": {"this_property": ["r²SCAN single point with electric field gradients (8 atoms, 3,432 k-points): 87 s on 4 vCPUs (Intel Xeon).", "r²SCAN single point with electric field gradients on a coarser k-mesh as a check (8 atoms, 1,600 k-points): 80 s on 4 vCPUs (Intel Xeon).", "r²SCAN single point (8 atoms, 784 k-points): 2.0 min on 4 vCPUs (Intel Xeon).", "Together these used 19 vCPU-minutes."]}}